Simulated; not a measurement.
{"property": "capture of carriers at a defect's level", "host": "wurtzite GaN", "formula": "GaN", "space_group": "P6_3mc", "defect": "Ge on a site of N", "symbol": "Ge_N", "level": "(+3/+2)", "series": ["Capture at the levels of Ge_N in wurtzite GaN", "Capture at the (+3/+2) level of Ge_N in wurtzite GaN, alone and with a neighbouring defect", "Capture at the (+3/+2) level of defects on a site of N in wurtzite GaN", "Capture at the (+3/+2) level of Ge on an anion's site, in several hosts"], "method": "Every value is calculated by DFT, and not measured, in our plane-wave PAW DFT code. Each is under its method's name: the screened hybrid HSE06; DD-r²SCAN, which is r²SCAN with a share of 1/ε∞ = 0.184 of unscreened exact exchange; the middle-range hybrid HISS; or plain r²SCAN, whose gap is too narrow. The cell has 156 sites, on r²SCAN's lattice, with one mean-value k-point and smooth cutoffs centred on 480 eV (HSE06 and HISS) and 510 eV (DD-r²SCAN and r²SCAN). Each charge's start came from a search of many sites, shapes and spins in r²SCAN and HSE06. HSE06 relaxed those starts. To find two states that a downhill path joins, one charge's structure is then given the other charge and relaxed. Each method relaxed both states at those spins, and followed each along the line through the minima, with closed shells kept unpolarised. Lower electronic states were searched for at both minima's structures, and not at the other points. The points take a looser SCF tolerance than the default, which moved a test's energy by under 0.2 meV. Where the carrier leaves its orbital on the defect, the difference of the two curves is extended as a straight line. Levels have Kumagai and Oba's correction (Phys. Rev. B 89, 195205), and count from that method's own band edges. The ions beyond the cell are added, as a second vibration that a point charge displaces, to the relaxation energies, Huang–Rhys factors, light, barriers and cross-sections. Cross-sections follow Alkauskas, Yan and Van de Walle (Phys. Rev. B 90, 075202), on each method's anharmonic curves. All take HSE06's electron–phonon coupling with the bands within 26 meV of the edge, uncorrected for the cell's charge, and a point charge's Sommerfeld factor at HSE06's harmonic mean mass. That analysis is by our own code. There is no spin–orbit coupling, dispersion term, vibrational entropy or narrowing of the gap by vibrations.", "lab_check": {"result": "This kind missed most of the marks that were set before it was compared with measurements. Only its levels passed. The figures are HSE06's, mostly for Si, Ge and GaN, and no gate oxide or silicon nitride was checked.", "levels": "Passed in HSE06 and DD-r²SCAN, and missed in the other two. 55 of 57 were found, and missed by 0.13 eV on average (10% of the gap), and by up to 0.67. DD-r²SCAN's missed by 0.13, HISS's by 0.18 and r²SCAN's by 0.28. Differences within a host missed by 0.14 eV, which is 90% of their mean size, though those over 0.2 eV had the right sign in 93% of pairs. The only three in oxides (Ga₂O₃ and ZnO) were all about 0.4 eV too shallow (34 to 71% of their depth). HSE06's gaps of GaN and AlN are 8% too narrow, and the other hybrids' 5 to 16% too wide. Oxides' gaps may be further off.", "relaxation_energies": "Missed. 20 were too large by 0.17 eV on average (53% of the measured mean), as an offset and not a factor, and the other hybrids' were larger still. In GaN about 0.07 eV of that comes from how the measured ones are defined. Changes within a host were good to 28%, and those over 0.1 eV had the right sign in 96% of pairs. Ten phonon energies were 37% too low, largely as they leave out the ions beyond the cell.", "light": "Missed. All 16 energies were too low, by 0.45 eV on average (17%; DD-r²SCAN's missed by 12% and HISS's by 11%) and by up to 1.3 in ZnO, though changes over 0.2 eV within a host all had the right sign. Ten widths in GaN were within 11% on average, but their order was unreliable.", "cross_sections": "Missed badly. 30 of 44 got a value. The 16 that release under three times their relaxation energy were off by a median factor of 10, and by up to 10⁵. The other 14 were off by a median factor of about 6,000, and by up to 10¹⁰ or more, nearly all too low, as were all 7 at attractive centres.", "barriers": "Missed. The cross-sections' own had a value for only 11, which missed by 0.02 eV on average, or as much as their size. Of the 16 classical barriers on the curves, 8 were under 0.1 eV, and the rest were 0.12 to 2.3 eV. So a high barrier or a small cross-section here doesn't show that the real capture is slow."}, "known_error": "A random sample, of 69 levels of 25 defects, was repeated in HSE06 in a cell about twice as large, at one k-point. In gaps over 2 eV the levels moved by 0.3% of the gap on average, the relaxation energies by 1.5% of their mean and the barriers by 5% of theirs. In narrower gaps those were 1.3%, 7% and 27%, the last mostly in a few cases. Cross-sections typically moved under twofold, but at worst by over 10⁵ (in Ge). By the later, fuller set of those repeats, about one in nine distances between the minima, and one in seven Huang–Rhys factors, moved by 10% or more. Searching 26 crossings in all coordinates changed their barriers by about 20% of their mean, and lowered 5 by over 0.1 eV. In a small cell, VASP's HSE06 repeated 172 sums of the two relaxation energies to 0.3% of their mean in the wider gaps, and to 0.5% in the narrower. In one more it ended in another electronic state, and was 55% higher. A barrier that rests on an extended curve is rough. Searching 47 defects again, with three times the random moves, found a state that was over 0.1 eV lower at 5 of their 154 stable charges (3%), all in oxides.", "definitions": "Q is the mass-weighted distance along the straight line from the higher charge's minimum (x = 0) to the lower's (x = 1). A charge's relaxation energy is its energy at the other's structure above its own minimum. Its phonon energy is from the cell's curvature along Q about that minimum, and its Huang–Rhys factor counts the phonons in its relaxation. A barrier on the curves is the least classical energy at which the two states meet, with the carrier at its band's edge. Tunnelling or a crossing off the line can make a real activation energy far lower, and a repulsive centre's field adds to it. Marcus's is (released − λ)²/4λ, for the mean relaxation energy λ, where the two are within twofold. A capture is inverted if it releases more than the final charge's relaxation energy. Light's energies are vertical ones, between the level and that band's edge. They're given where they lie in the gap and both charges keep the carrier on the defect, and don't show that it glows. A width is at half height, for a Gaussian. It takes one vibration along the line for all those in the cell, and so is narrower than they would give wherever soft and stiff ones both take part. A cross-section is for direct capture by many phonons alone, into one final structure, and is the coefficient over √(3kT/m), with the density-of-states mass. It leaves out capture through excited or hydrogen-like states, other vibrations, Auger capture and light, so a real one can be far larger. The carrier is taken to be in its band, though many oxides trap holes by themselves. A host's atom between the sites, with an empty site beside it, has sometimes just swung aside by about 1 Å, with its bonds whole. A small v is a vacancy.", "notes_with_values_in_HSE06_unless_they_name_another_method": ["Some of these results are doubtful; see the notes after them."], "band_gap_eV": {"HSE06": 3.21, "DD-r²SCAN": 3.69, "HISS": 4.06, "r²SCAN": 2.36}, "level_above_valence_band_eV": {"HSE06": 0.24, "DD-r²SCAN": 0.35, "HISS": 0.56, "r²SCAN": -0.49}, "distance_between_the_minima_u½Å": {"HSE06": 8.03, "DD-r²SCAN": 8.09, "HISS": 8.2, "r²SCAN": 7.94}, "longest_move_of_an_atom_Å": {"HSE06": 0.68, "DD-r²SCAN": 0.69, "HISS": 0.71, "r²SCAN": 0.66}, "part_of_each_relaxation_energy_from_ions_beyond_the_cell_eV": 0.14, "states": [{"charge": 3, "net_spin_μB": 2, "structure_in_HSE06": "One Ge lies 0.61 Å from a 4-fold site of N, with 1 N at 2.00 Å and 4 Ga at 2.37 to 2.56 Å. Of the host's other atoms, these have drawn together: Ga–Ga from 3.18 to 2.63 Å, Ga–N from 3.23 to 2.11 Å and Ga–Ga from 3.18 to 2.63 Å. Of the host's other atoms, these have drawn apart: Ga–N from 1.95 to 2.93 Å.", "relaxation_is_a_rough_one_from_an_extended_curve_in": "r²SCAN", "relaxation_energy_eV": {"HSE06": 0.77, "DD-r²SCAN": 0.74, "HISS": 1.01, "r²SCAN": 0.38}, "phonon_energy_meV": {"HSE06": 31, "DD-r²SCAN": 31, "HISS": 34, "r²SCAN": 26}, "Huang_Rhys_factor": {"HSE06": 22.0, "DD-r²SCAN": 21.0, "HISS": 28.0, "r²SCAN": 11.0}}, {"charge": 2, "net_spin_μB": 3, "structure_in_HSE06": "One Ge lies on a 4-fold site of N, with 4 Ga at 2.39 to 2.41 Å.", "relaxation_energy_eV": {"HSE06": 2.4, "DD-r²SCAN": 2.53, "HISS": 2.7, "r²SCAN": 2.35}, "phonon_energy_meV": {"HSE06": 30, "DD-r²SCAN": 31, "HISS": 32, "r²SCAN": 29}, "Huang_Rhys_factor": {"HSE06": 76.0, "DD-r²SCAN": 79.0, "HISS": 81.0, "r²SCAN": 78.0}}], "electron_capture": {"reaction": "Ge_N(+3) + e⁻ → Ge_N(+2)", "centre": "attractive", "energy_released_eV": {"HSE06": 2.97, "DD-r²SCAN": 3.35, "HISS": 3.5, "r²SCAN": 2.86}, "barrier_rests_on_an_extended_curve_in": "HSE06, DD-r²SCAN, HISS and r²SCAN", "barrier_on_the_curves_eV": {"HISS": "0.2 to 0.3, by where the extension begins"}, "emitted_light_eV": {"HSE06": 0.57, "DD-r²SCAN": 0.82, "HISS": 0.8, "r²SCAN": 0.5}, "its_width_at_0_K_eV": {"HSE06": 0.36, "DD-r²SCAN": 0.37, "HISS": 0.38, "r²SCAN": 0.36}, "doubts_on_the_cross_section": "In HSE06, DD-r²SCAN and r²SCAN the curves cross close to the minimum at which the coupling was taken, where a coupling that is linear in the move vanishes, so the cross-section may be off tenfold or more, mostly by being too small. An attractive centre often captures much faster through its hydrogen-like states.", "direct_multiphonon_cross_section_at_300_K_cm²": {"HSE06": 6e-15, "DD-r²SCAN": 3.6e-16, "r²SCAN": 1.8e-14}, "its_range_among_the_hybrids_in_decades": 1.2, "in_HSE06": {"coupling_eV_per_u½Å": 0.17, "coupling_taken_at": "Ge_N(+3)", "Sommerfeld_factor_at_300_K": 22.0, "coefficient_at_300_K_cm³_per_s": 1.6e-07, "cross_section_cm²": {"150 K": 4.9e-15, "450 K": 8.4e-15}, "its_activation_energy_near_300_K_eV": 0.02}}, "hole_capture": {"reaction": "Ge_N(+2) + h⁺ → Ge_N(+3)", "centre": "repulsive", "energy_released_eV": {"HSE06": 0.24, "DD-r²SCAN": 0.35, "HISS": 0.56, "r²SCAN": -0.49}, "barrier_rests_on_an_extended_curve_in": "DD-r²SCAN", "absorbed_light_that_frees_the_carrier_eV": {"HSE06": 2.64, "DD-r²SCAN": 2.87, "HISS": 3.26, "r²SCAN": 1.86}, "doubts_on_the_cross_section": "A point charge overstates the repulsion of so heavy or weakly screened a carrier.", "direct_multiphonon_cross_section_at_300_K_cm²": {"HSE06": 1.2e-23, "DD-r²SCAN": 6.2e-22, "HISS": 6.3e-22, "r²SCAN": "under 1e-24"}, "its_range_among_the_hybrids_in_decades": 1.7, "in_HSE06": {"coupling_eV_per_u½Å": 0.0066, "coupling_taken_at": "Ge_N(+3)", "Sommerfeld_factor_at_300_K": 7.2e-05, "coefficient_at_300_K_cm³_per_s": 1.2e-16, "cross_section_cm²": {"150 K": "under 1e-24", "450 K": 1.5e-21}, "its_activation_energy_near_300_K_eV": 0.36}}, "agreement_between_methods": {"the_level_lies": {"in the gap's lower half": "HSE06, DD-r²SCAN and HISS", "outside the gap": "r²SCAN"}, "the_lower_barrier_on_the_curves_is": {"the electron's": "HSE06 and r²SCAN", "the hole's": "DD-r²SCAN"}, "the_electron's_capture_is": {"inverted": "HSE06, DD-r²SCAN, HISS and r²SCAN"}, "the_hole's_capture_is": {"not inverted": "HSE06, DD-r²SCAN, HISS and r²SCAN"}, "range_of_λ_among_the_hybrids_as_percent_of_its_mean": 16}, "atoms_in_HSE06": {"orbital_that_takes_the_carrier": "By Löwdin's projections at x = 0.5 and one k-point, which can make like atoms differ, it has 38% on Ge1 (mostly p) and 20% on N1 (mostly p), and 4% on the half of the atoms that is furthest from the defect.", "bonds_and_near_distances_that_change_most_Å_from_+3_to_+2": ["N1–Ge1 2.002 → 3.198", "Ga5–N1 2.928 → 1.973", "Ga2–N5 2.109 → 2.655", "Ga2–Ga7 2.630 → 2.862", "Ga2–Ga6 2.631 → 2.862", "N5–Ga8 2.157 → 1.991"], "columns": "atom | place at x = 0, in Å from the defect's middle | move to x = 1, in Å | moments at x = 0 and 1, in μB | Bader charges likewise", "nearest_atoms": ["Ge1 | 0.00 0.00 0.00 | -0.31 0.18 0.38 | 0.79 1.14 | 0.19 -0.24", "N1 | 1.06 -0.60 -1.59 | 0.28 -0.16 -0.61 | 0.02 0.08 | -1.61 -1.65", "Ga1 | 1.69 -0.96 1.37 | -0.06 0.04 -0.11 | 0.15 0.16 | 1.47 1.47", "Ga2 | -0.42 0.25 -2.46 | 0.11 -0.07 0.43 | 0.04 0.14 | 1.62 1.51", "Ga3 | -2.10 -0.88 1.16 | -0.14 -0.05 0.09 | 0.11 0.16 | 1.51 1.47", "Ga4 | -0.28 2.26 1.16 | -0.03 0.15 0.09 | 0.12 0.16 | 1.51 1.47", "N2 | 2.98 0.19 0.56 | -0.03 0.00 -0.09 | 0.08 0.07 | -1.65 -1.65", "N3 | -1.92 -2.63 0.46 | -0.02 0.01 0.00 | 0.07 0.07 | -1.66 -1.65", "N4 | -3.52 0.18 0.46 | -0.05 0.01 0.00 | 0.03 0.07 | -1.66 -1.65", "N5 | -0.34 0.21 -4.56 | 0.04 -0.02 -0.12 | 0.00 0.00 | -1.71 -1.71", "Ga5 | 1.31 -0.75 -4.50 | 0.03 -0.01 0.33 | 0.00 0.01 | 1.63 1.69", "Ga6 | -2.07 -0.82 -4.20 | 0.12 0.06 0.03 | 0.01 0.01 | 1.68 1.69", "Ga7 | -0.31 2.22 -4.20 | 0.01 -0.14 0.03 | 0.01 0.01 | 1.68 1.69", "Ga8 | -0.35 0.21 -6.72 | 0.05 -0.02 0.05 | 0.00 0.00 | 1.68 1.69"]}, "curves_in_HSE06": {"columns": "x | Q in u½Å | the cell's energy in eV above its own minimum, of Ge_N(+3) | of Ge_N(+2). Brackets mark a point that the curve leaves out, as one charge's electrons are changing their state there or before it, and a dash one that wasn't obtained.", "points": ["-0.40 | -3.22 | 2.689 | –", "-0.33 | -2.62 | 1.457 | –", "-0.24 | -1.90 | 0.609 | (3.346)", "-0.21 | -1.67 | 0.438 | (3.150)", "0.00 | 0.00 | 0.000 | 2.256", "0.17 | 1.34 | 0.112 | 1.783", "0.33 | 2.68 | 0.298 | 1.341", "0.50 | 4.02 | 0.438 | 0.904", "0.67 | 5.35 | 0.502 | 0.488", "0.83 | 6.69 | 0.533 | 0.150", "1.00 | 8.03 | (0.625) | 0.000", "1.17 | 9.40 | (0.909) | 0.243", "1.26 | 10.11 | (1.312) | 0.636", "1.36 | 10.95 | (2.131) | 1.451", "1.46 | 11.71 | – | 2.663"]}, "host_crystal": {"primitive_cell_Å": ["3.1839 0.0000 0.0000", "-1.5920 2.7574 0.0000", "0.0000 0.0000 5.1846"], "supercell_matrix": [[3, -1, 1], [-2, -3, 2], [1, -2, -2]], "nearest_image_Å": 12.6, "means_over_directions_in_r²SCAN": {"optical_permittivity": 5.43, "static_permittivity": 9.95, "mean_longitudinal_optical_phonon_meV": 91}, "masses_of_one_band_and_valley_in_HSE06": {"electron": {"density_of_states": 0.2, "harmonic_mean": 0.2}, "hole": {"density_of_states": 1.4, "harmonic_mean": 0.51}}}, "notes_on_the_results": {"notes_with_values_in_HSE06_unless_they_name_another_method": ["Ge_N(+3) is never the lowest charge (a negative U), by at least 0.05 eV: +5 and +2 are equal at 0.29 eV from the valence band's edge.", "The search for starts, in HSE06 or r²SCAN, met a state well under its own lowest Ge_N(+3), at this charge or another, in which the host had rearranged further or another defect had formed. That state wasn't taken as a start.", "In the search for starts Ge_N(+3) had another spin within 0.1 eV, so its spin is undecided.", "At the other charge's structure Ge_N(+2) has a lower electronic state than the one whose values are given: by 1.19 eV in HSE06 (net spin 1 μB), 1.39 eV in HISS (net spin 1 μB) and 1.05 eV in r²SCAN (net spin 1 μB).", "In HSE06 and DD-r²SCAN the carrier changes its orbital on the defect between the minima. The curves keep to one orbital, so barriers beyond that change are less sure.", "In HSE06, DD-r²SCAN, HISS and r²SCAN an atom moves by over 0.6 Å, so one straight vibration describes the change only roughly.", "In r²SCAN the level lies outside the gap, so one of the two charges would give up its carrier to a band."]}, "run_times": ["HSE06 relaxation and search for lower electronic states in our DFT code, 2 runs (156 atoms): 22 to 23 s each on one H100.", "HSE06 relaxation and search for lower electronic states in our DFT code (156 atoms): 919 s on 32 vCPUs (AMD EPYC 9755).", "HSE06 in our DFT code: both charges' relaxations, the points of both curves, and the searches for lower electronic states (156 atoms): 354 s on one H100.", "HSE06 relaxation of the perfect supercell, and band edges in the primitive cell, in our DFT code (156 atoms): 19 s on one H200.", "HSE06 electron–phonon couplings with the band edges in our DFT code (156 atoms): 147 s on one H100.", "DD-r²SCAN in our DFT code: both charges' relaxations, the points of both curves, and the searches for lower electronic states (156 atoms): 368 s on one H100.", "DD-r²SCAN relaxation of the perfect supercell, and band edges in the primitive cell, in our DFT code (156 atoms): 17 s on one H200.", "HISS in our DFT code: both charges' relaxations, the points of both curves, and the searches for lower electronic states (156 atoms): 293 s on one H100.", "HISS relaxation of the perfect supercell, and band edges in the primitive cell, in our DFT code (156 atoms): 28 s on one H200.", "r²SCAN in our DFT code: both charges' relaxations, the points of both curves, and the searches for lower electronic states (156 atoms): 952 s on 32 vCPUs (AMD EPYC).", "r²SCAN relaxation of the perfect supercell, and band edges in the primitive cell, in our DFT code (156 atoms): 12 s on one H200."]}